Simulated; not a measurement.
{"formula": "Ba2PdPt3Al4", "space_group": "P-4m2", "property": "orbital make-up of the electronic states", "method": {"name": "r²SCAN, with Löwdin's projections of the states", "program": "our DFT code", "known_error": "In our tests on 61 crystals, our DFT code and VASP agreed within 0.05 eV on a centre and 1 point on a share nine times in ten, but another choice of orbitals often changes a share by 10 to 60% of itself, and typically moves a centre by 0.1 eV, or by 0.3 for an early metal's d and 0.7 for a metal's p."}, "notes": ["Our DFT code projects the states on free atoms' orbitals, made orthogonal by Löwdin's method, and our own script averages over energy, so counts and shares are approximate.", "A shell's centre is the mean energy of the middle 80% of its filled states, over all its element's atoms, and its marks are the means around their 10% and 90% points. Its count includes its share of the bonds, so a formally empty shell has one too.", "Energies are from the Fermi level, and states are counted down to −12 eV, or −17 for Ba 5p and Al 3p. A shell may have gaps between its marks, so its centre is a mean and needn't be a level. Weight in a distant band can pull a mark far out, and the centre too.", "Densities of states are of both spins, and are converged to about 5%, except beside narrow peaks and in dips. Those at the Fermi level are averaged over about 0.1 eV, so beside a steep edge they take in its tail.", "The rest of the states lies in shells that aren't named, such as most elements' outer s, or in no orbital, as between the atoms. Most metals' empty p shells aren't projected on, so their neighbours' counts and shares take in part of that weight.", "The empty d shell of Ba is projected on for the shares, and not for the counts.", "The d shell of Ba is wide enough to take in part of the neighbours' states, so its weight at the Fermi level can be too high.", "These states are calculated without spin–orbit coupling, which would split Ba 5p and Pt 5d."], "values": {"filled_shells": {"Ba 5p": {"electrons_per_atom": 5.9, "centre_eV": -13.29, "lower_mark_eV": -13.5, "upper_mark_eV": -11.7}, "Pd 4d": {"electrons_per_atom": 9.4, "centre_eV": -3.56, "lower_mark_eV": -5.0, "upper_mark_eV": -2.4}, "Pt 5d": {"electrons_per_atom": 9.2, "centre_eV": -3.59, "lower_mark_eV": -4.9, "upper_mark_eV": -2.4}, "Al 3p": {"electrons_per_atom": 2.2, "centre_eV": -3.21, "lower_mark_eV": -7.6, "upper_mark_eV": -0.3}}, "states_at_the_fermi_level_per_eV_per_atom": 0.53, "mean_states_per_eV_per_atom_in_ranges_from_the_fermi_level": {"−1.5 to 0 eV": 0.37, "−0.3 to 0 eV": 0.52, "0 to 0.3 eV": 0.58, "0 to 1.5 eV": 0.52}, "shares_at_the_fermi_level_percent": {"Al 3p": 43, "Ba 5d": 21, "Pt 5d": 16, "Pd 4d": 4, "the rest": 17}, "states_at_the_fermi_level_per_eV_per_atom_of_its_element": {"Ba 5d": 0.55, "Pd 4d": 0.2, "Pt 5d": 0.28, "Al 3p": 0.57}}, "structure": {"cell": {"a": 4.498, "c": 10.407}, "sites": [["Ba", "2g", 0, 0.5, 0.2447], ["Pd", "1a", 0, 0, 0], ["Pt", "1b", 0.5, 0.5, 0], ["Pt", "2g", 0, 0.5, 0.6248], ["Al", "1c", 0.5, 0.5, 0.5], ["Al", "1d", 0, 0, 0.5], ["Al", "2g", 0, 0.5, 0.8864]], "relaxed_in": "r²SCAN", "starting_structure": "a calculated one from the Alexandria database"}, "ground_state": {"method": "r²SCAN", "program": "our DFT code", "energy_above_hull_meV_per_atom": 60, "magnetic_order": "none"}, "notes_on_the_results": {"notes": ["Within 1.5 eV of the Fermi level the density of states, per eV and atom and averaged over about 0.1 eV, is highest (0.67) at +0.50 eV. Within 1.5 eV of the Fermi level it is lowest (0.24) at −1.40 eV."]}, "run_times": {"this_property": ["Our DFT code, r²SCAN single point with density of states, 2 runs (10 atoms, 256 k-points, 1,575-point k-mesh for the density of states): 27 to 32 s each on 16 vCPUs (AMD EPYC).", "Of these, the runs added for the analysis of the shells (methods run: r²SCAN) used 7.2 vCPU-minutes.", "Of these, the runs added for the analysis of the Fermi level (methods run: r²SCAN) used 8.5 vCPU-minutes.", "A calculation may also rest on runs that weren't added for it."]}}